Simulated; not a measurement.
{"formula": "Li4Tb3DyTe8", "space_group": "R-3m", "property": "relaxed structure and formation energy", "method": {"name": "r²SCAN+rVV10", "program": "our DFT code"}, "notes": ["A learned potential took the relaxation's first steps, and DFT finished it. No distortion of lower symmetry was looked for, except any that an order of spins or orbitals brings, so the crystal may be unstable against one.", "The values with spin–orbit coupling rest on a further run, with no atom moved. All the others leave it out. In our tests on six compounds, our DFT code and VASP differed by 0.01 eV per atom on average in the coupling's effect on the formation energy.", "The hull is built from a list of measured and predicted phases of these elements, in the same method. Most of those were relaxed by a learned potential and then loosely by DFT, which in a few left the potential's cell as it was.", "A label such as Li1 counts that element's sites, in the structure's order.", "The formation energy is relative to bcc Li, hcp Tb (taken without spin, though weak 5d moments would lower that metal by about 20 meV per atom in r²SCAN with 4f frozen), hcp Dy (taken without spin, though weak 5d moments would lower that metal by about 20 meV per atom in r²SCAN with 4f frozen) and trigonal Te.", "Our list of phases has no other structure of this formula, so none was compared.", "Tb and Dy are calculated as trivalent, with their 4f electrons held in the core, so those moments and levels are left out. Their PAW files are pslibrary's, regenerated with an added f projector that was set by agreement with VASP.", "Holding 4f in the core leaves false steps in formation energy from one lanthanide to the next. The energy above the hull mostly cancels these steps. A frozen 4f shell overstates the lanthanides' contraction. In our r²SCAN tests against measured cells, insulators' volumes were typically 2% too large with Pr or Nd and 1 to 2% too small with Dy to Tm, against 0.5% too large with Y, La or Lu.", "Without spin–orbit coupling, a narrow gap in r²SCAN+rVV10 of a compound of Sb, Te, Hg or Tl can be too wide as well as too narrow.", "With spin–orbit coupling a gap in r²SCAN+rVV10 is usually too narrow, so it needn't be nearer the real one than the gap without.", "Its values with spin–orbit coupling are our DFT code's without it, plus the changes that VASP finds in r²SCAN, since our DFT code can't add it with our PAW files that hold 4f electrons in the core."], "caution": "Some of these results are doubtful; see the notes after them.", "values": {"formation_energy_eV_per_atom": -1.529, "energy_above_hull_meV_per_atom": 0, "band_gap_eV": 1.18, "density_g_per_cm3": 6.16, "volume_Å3_per_atom": 28.45, "magnetic_order_without_4f_moments": "none", "formation_energy_with_spin_orbit_eV_per_atom": -1.515, "band_gap_with_spin_orbit_eV": 0.89, "dimensions_of_bonding": 3, "is_polar": false, "nearest_neighbours_Å": {"Li–Te": 3.03, "Dy–Te": 3.07, "Tb–Te": 3.08}, "neighbours": {"Li1": "6 Te at 3.04 Å [LiTe₆ octahedron]", "Li2": "6 Te at 3.03 Å [LiTe₆ octahedron]", "Tb": "6 Te at 3.08 Å [TbTe₆ octahedron]", "Dy": "6 Te at 3.07 Å [DyTe₆ octahedron]", "Te1": "3 Li at 3.03 Å and 3 Tb at 3.08 Å", "Te2": "3 Li (2 at 3.03 and 1 at 3.04 Å), 1 Dy at 3.07 Å and 2 Tb at 3.08 Å"}, "lowest_mixture_of_other_formulas": [{"formula": "LiTbTe2", "space_group": "R-3m", "share_of_atoms": 0.75, "formation_energy_eV_per_atom": -1.53, "structure_is_by_analogy": true}, {"formula": "LiDyTe2", "space_group": "R-3m", "share_of_atoms": 0.25, "formation_energy_eV_per_atom": -1.525, "structure_is_by_analogy": true}], "energy_above_that_mixture_meV_per_atom": 0}, "structure": {"cell": {"a": 8.655, "c": 21.048}, "sites": [["Li", "3a", 0, 0, 0], ["Li", "9e", 0.5, 0, 0], ["Tb", "9d", 0.5, 0, 0.5], ["Dy", "3b", 0, 0, 0.5], ["Te", "6c", 0, 0, 0.252], ["Te", "18h", 0.1662, 0.8338, 0.5851]], "relaxed_in": "r²SCAN+rVV10", "before_relaxation": {"source": "a calculated one from the Alexandria database", "space_group": "R-3m", "cell": {"a": 8.706, "c": 21.199}, "sites": [["Li", "3a", 0, 0, 0], ["Li", "9e", 0.5, 0, 0], ["Tb", "9d", 0.5, 0, 0.5], ["Dy", "3b", 0, 0, 0.5], ["Te", "6c", 0, 0, 0.2521], ["Te", "18h", 0.1662, 0.8338, 0.5853]]}}, "notes_on_the_results": {"notes": ["Through its 6 Te, Li1 shares edges with 6 Li and 6 Tb, and corners with 6 Dy. Through its 6 Te, Li2 shares edges with 6 Li, 4 Tb and 2 Dy, and corners with 6 Tb. Through its 6 Te, Tb shares edges with 6 Li, 4 Tb and 2 Dy, and corners with 6 Li. Through its 6 Te, Dy shares edges with 6 Li and 6 Tb, and corners with 6 Li.", "No moments survive from a start with parallel spins.", "Whether the band gap is direct is left open, since the calculated cell is nearly 4 copies of a smaller one, whose bands it folds together.", "In VASP's r²SCAN, the gap with spin–orbit coupling is 0.93 eV, against 1.22 eV without it. Its band edges weren't searched for again with spin–orbit coupling, so its gap with that may be too wide."], "on_the_method": {"known_error": "On compounds with a large volume per atom in our tests, it missed measured formation enthalpies by 0.06 eV per atom and volumes by 1.7% on average. Its competing phases and elements may have used any of our builds. Put on one zero, their energies agreed within 0.13 meV per atom in nine of ten, but about one magnetic run in fifty ended in another state."}}, "run_times": {"relaxation_and_ground_state": ["The learned potential PET-OMat, first guess at the structure, which DFT may not use (16 atoms): 12 s on 4 vCPUs (AMD EPYC).", "Our DFT code, r²SCAN+rVV10 single point, 2 runs (16 atoms): 26 s (108 k-points) and 28 s (3×3×3 k-mesh, spin-polarised) on 4 vCPUs (Intel Xeon).", "Our DFT code, r²SCAN+rVV10 relaxation (16 atoms, 3×3×3 k-mesh, 5 steps): 8 s on 16 vCPUs (Intel Xeon).", "Our DFT code, r²SCAN+rVV10 single point with band energies (16 atoms, 3×3×3 k-mesh, bands at 35 k-points): 19 s on 16 vCPUs (Intel Xeon).", "Our DFT code, r²SCAN+rVV10 single point with band energies (16 atoms, 3×3×3 k-mesh, bands at 3 k-points): 17 s on 4 vCPUs (Intel Xeon)."]}}